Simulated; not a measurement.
{"formula": "YCuSi", "space_group": "P6_3/mmc", "property": "plasma frequency and Fermi velocity", "method": {"name": "r²SCAN", "program": "Our DFT code and BoltzTraP2 26.3.1", "known_error": "In our tests on 28 metals, its plasma frequencies missed the measured ones by 13% in the median and were mostly too high, most of all in the magnets Fe and FeSn, at 1.7 and 2.6 times the measured."}, "notes": ["BoltzTraP2 interpolated the bands from 6534 irreducible k-points. The sums over the Fermi surface are at 300 K, without spin–orbit coupling. The plasma frequency is Drude's, unscreened. All electrons are taken to have one mean free path λ, which isn't calculated. Correlations that make electrons heavier are left out."], "structure": {"cell": {"a": 4.098, "c": 7.679}, "sites": [["Y", "2a", 0, 0, 0], ["Cu", "2c", "1/3", "2/3", 0.25], ["Si", "2d", "1/3", "2/3", 0.75]], "relaxed_in": "r²SCAN", "starting_structure": "a calculated one from the Open Quantum Materials Database"}, "values": {"plasma_frequency_eV": 2.85, "rms_fermi_velocity_1e5_m_per_s": 3.62, "resistivity_times_mean_free_path_1e-16_ohm_m2": 27.0, "lowest_plasma_frequency_eV": 2.12, "highest_plasma_frequency_eV": 3.16, "resistivity_times_mean_free_path_along_best_axis_1e-16_ohm_m2": 24.6, "resistivity_times_mean_free_path_along_worst_axis_1e-16_ohm_m2": 33.7}, "ground_state": {"method": "r²SCAN", "program": "our DFT code", "energy_above_hull_meV_per_atom": 0, "magnetic_order": "none"}, "notes_on_the_results": {"notes": ["The plasma frequency is 3.16 eV in the ab plane and 2.12 along c, with a root mean square of 2.85. On their own k-mesh, these sums have 0.44 states per eV and atom at the Fermi level.", "The resistivity times λ is 24.6 × 10⁻¹⁶ Ω m² in the ab plane and 33.7 along c, with a harmonic mean of 27.0.", "The remaining notes are on the crystal's structure and ground state.", "The crystal's relaxation began in space group Pnma with 12 atoms in the primitive cell, and ended within 0.03 Å of the higher symmetry of space group P6_3/mmc.", "An estimate puts this formula's other structure higher. It rests on a stored DFT result in ABINIT's r²SCAN, shifted by a fit to the scale of our DFT code's r²SCAN. Only the shift depends on a structure that a learned potential relaxed."]}, "run_times": {"this_property": ["Our DFT code, r²SCAN single point with band energies, 2 runs (6 atoms, 500 k-points): 16 s (bands at 64 k-points) and 19 s (bands at 150 k-points) on 4 vCPUs (Intel Xeon).", "Our DFT code, r²SCAN single point with band energies, 13 runs (6 atoms, 500 k-points): from 3 s (bands at 320 k-points) to 19 s (bands at 1,634 k-points) on 16 vCPUs, summing to 2.2 min.", "BoltzTraP2, band interpolation and Boltzmann transport, 5 runs (6 atoms, 7 bands): from 4 s (64 irreducible k-points) to 44 s (2,392 irreducible k-points) on 4 vCPUs (AMD EPYC), summing to 66 s.", "BoltzTraP2, band interpolation and Boltzmann transport (6 atoms, 7 bands, 6,534 irreducible k-points): 4.5 min on 32 vCPUs (AMD EPYC).", "Together these used 3.1 vCPU-hours."]}}